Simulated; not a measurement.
{"formula": "DyP5", "space_group": "P2_1/m", "property": "electric field gradients and quadrupole couplings", "method": {"name": "r²SCAN", "program": "our DFT code", "known_error": "In our tests on 74 crystals, 83 quadrupole couplings of various elements lay typically 10% from the measured ones, and within 25% four times in five, though small ones can be far off."}, "notes": ["The gradients are for atoms at rest. Vzz is the tensor's principal value of largest size. A site's number counts its element's sites in the structure's order.", "The remaining notes are on the crystal's structure and ground state.", "Dy is calculated as trivalent, with its 4f electrons held in the core, so their moment and levels are left out. Its PAW file is pslibrary's, regenerated with an added f projector that was set by agreement with VASP."], "caution": "The crystal's structure or ground state is in some doubt; see the notes after the results.", "structure": {"cell": {"a": 4.958, "b": 9.404, "c": 5.356, "beta": 102.34}, "sites": [["Dy", "2e", 0.0034, 0.25, 0.3476], ["P", "2e", 0.2795, 0.25, 0.8942], ["P", "4f", 0.2875, 0.529, 0.4035], ["P", "4f", 0.3845, 0.5921, 0.045]], "relaxed_in": "r²SCAN", "starting_structure": "a calculated one from the Materials Project"}, "values": {"sites": {"Dy": {"Vzz_1e21_V_per_m2": null}, "P1": {"Vzz_1e21_V_per_m2": -10.9, "asymmetry": 0.47, "Vzz_axis": "along c"}, "P2": {"Vzz_1e21_V_per_m2": -10.3, "asymmetry": 0.74, "Vzz_axis": "at 89° to its shortest bond (to P)"}, "P3": {"Vzz_1e21_V_per_m2": -7.91, "asymmetry": 0.12, "Vzz_axis": "at 59° to its shortest bond (to P)"}}}, "ground_state": {"method": "r²SCAN", "program": "our DFT code", "energy_above_hull_meV_per_atom": 0, "magnetic_order_without_4f_moments": "none"}, "notes_on_the_results": {"notes": ["In 10²¹ V/m², Vzz comes out as +11.0 (asymmetry 0.29) at Dy. That isn't given as a value, since the 4f electrons are frozen as a round shell, which leaves out their own gradient.", "By Löwdin's projections, P1's p orbital along the axis of Vzz holds 1.54 electrons, and the two across it 1.04 each on average; P2's p orbital along the axis of Vzz holds 1.53 electrons, and the two across it 1.04 each on average; P3's p orbital along the axis of Vzz holds 1.35 electrons, and the two across it 1.00 each on average. These counts move charge from anions to cations, so they compare only between sites with like neighbours, and to about 0.03 electron. In our tests such counts followed large changes of a gradient, but not always those of about 10%.", "The remaining notes are on the crystal's structure and ground state.", "In r²SCAN, a gap as narrow as this crystal's is often half the real one, or less."]}, "run_times": {"this_property": ["Our DFT code, r²SCAN single point with electric field gradients (12 atoms, 168 k-points): 9 s on 4 vCPUs (AMD EPYC).", "Our DFT code, r²SCAN single point (12 atoms, 168 k-points): 24 s on 4 vCPUs (AMD EPYC).", "Together these used 2.2 vCPU-minutes."]}}